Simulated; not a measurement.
{"formula": "YCo4Al", "space_group": "P-6m2", "property": "Bader charges", "method": {"name": "r²SCAN, with Bader's analysis of the density", "program": "our DFT code", "known_error": "In our tests on over 100 crystals, our DFT code's and VASP's mean charges of an element differed by 0.01 e in the median, and by about 0.3 e at most, in perchlorates, where our DFT code's match a calculation with all the electrons."}, "notes": ["Sites are numbered by element in the order of the structure's list, and are given only where an element's atoms differ by 0.05 e or more.", "A Bader charge is not an oxidation state: in a salt it's usually smaller, and in an alloy it also counts how the atoms share the space.", "Our own script averages the atoms' charges, and gives any maximum of the density on a bond between two like atoms of a non-metal or metalloid to those atoms.", "Electrons between the atoms, as in an electride, count as an atom's unless the density has a maximum there.", "The remaining notes are on the crystal's structure and ground state.", "r²SCAN puts the magnetic metals Cr, Fe and Co too low in energy beside many of their compounds, so one that has been made can seem unstable, most of all where that element is among its competing phases.", "r²SCAN can give a metal moments that are too large, or that the real one lacks, and can choose the wrong order."], "values": {"mean_charges_e": {"Y": 1.64, "Co": -0.78, "Al": 1.47}, "charges_of_unlike_sites_e": {"Co1": -0.44, "Co2": -0.89}, "mean_basin_volumes_Å3": {"Y": 14.7, "Co": 15.8, "Al": 7.7}}, "structure": {"cell": {"a": 5.041, "c": 3.885}, "sites": [["Y", "1a", 0, 0, 0], ["Co", "1c", "1/3", "2/3", 0], ["Co", "3k", 0.497, 0.503, 0.5], ["Al", "1e", "2/3", "1/3", 0]], "relaxed_in": "r²SCAN", "starting_structure": "a calculated one from the Materials Project"}, "ground_state": {"method": "r²SCAN", "program": "our DFT code", "energy_above_hull_meV_per_atom": 76, "magnetic_order": "ferromagnetic"}, "run_times": {"this_property": ["Our DFT code, r²SCAN single point with Bader charges (6 atoms, 1,300 k-points, spin-polarised): 84 s on 4 vCPUs (AMD EPYC)."]}}